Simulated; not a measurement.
{"formula": "Cu2ZnGeSe2S2", "space_group": "Pmn2_1", "property": "band gap", "method": {"name": "HSE06, without phonons or spin–orbit coupling, but for the values that name the coupling", "program": "dft", "known_error": "In our tests on 80 compounds of Cu or Ag, HSE06 missed the measured gap by 0.35 eV on average, and was usually too narrow."}, "caution": "The crystal's structure or ground state is in some doubt; see the notes after the results.", "structure": {"cell": {"a": 7.672, "b": 6.645, "c": 6.308}, "sites": [["Cu", "4b", 0.2489, 0.1895, 0], ["Zn", "2a", 0, 0.354, 0.485], ["Ge", "2a", 0, 0.6616, 0.9888], ["Se", "4b", 0.2479, 0.8385, 0.1195], ["S", "2a", 0, 0.3432, 0.1127], ["S", "2a", 0, 0.6768, 0.6288]], "relaxed_in": "r²SCAN", "starting_structure": "a calculated one from the Materials Project"}, "values": {"band_gap_eV": 1.46, "gap_type": "direct", "valence_top_at": "Γ", "conduction_bottom_at": "Γ", "least_direct_gap_eV": 1.46, "band_gap_with_spin_orbit_eV": 1.46}, "measured": ["Measured on Cu2ZnGeS2Se2 (alloy, I-4): band gap 1.69 eV (film, external quantum efficiency edge)."], "ground_state": {"method": "r²SCAN", "program": "dft", "energy_above_hull_meV_per_atom": 7, "band_gap_eV": 0.62, "magnetic_order": "none"}, "notes_on_the_results": {"notes": ["Spin–orbit coupling doesn't change the gap in r²SCAN on this structure, and so is taken not to change HSE06's.", "The remaining notes are on the crystal's structure and ground state.", "Learned potentials relaxed some other structures of this formula and put them higher, and DFT didn't calculate them, so one may still be lower."]}, "run_times": {"this_property": ["HSE06 single point (16 atoms, 54 k-points): 2.8 min on 16 vCPUs (AMD EPYC).", "r²SCAN+SOC single point with band energies (16 atoms, 48 k-points, with a search for the band edges): 7.7 min on 16 vCPUs (AMD EPYC).", "Together these used 2.8 vCPU-hours.", "Of these, the runs added for a study of the band edges with spin–orbit coupling used 2.0 vCPU-hours."]}}